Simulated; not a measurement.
{"formula": "TlU2Se6", "space_group": "Immm", "property": "altermagnetism and spin splitting", "method": {"name": "r²SCAN+rVV10", "program": "dft", "known_error": "Its classing of a given order agreed with a second analysis for all 137 antiferromagnets in our tests, so it is as sure as the calculated order and structure."}, "notes": ["The values leave out spin–orbit coupling.", "The remaining notes are on the crystal's structure and ground state.", "A partly filled 5f shell has several states in r²SCAN, and a calculation can end in one that is up to 0.1 eV per atom above the lowest, with another gap and another ranking of the magnetic orders.", "The moments on uranium are the spins alone, without the orbital moment, which opposes the spin and is usually as large or larger. The real moments on uranium, and their order, may be quite different, or they may vanish.", "r²SCAN puts the filled 5f levels of uranium too high and the empty ones too low, which can close a gap.", "r²SCAN+rVV10 can give a metal moments that are too large, or that the real one lacks, and can choose the wrong order."], "caution": "The crystal's structure or ground state is in some doubt; see the notes after the results.", "values": {"is_altermagnet": false, "largest_spin_moment_within_a_sphere_μB": 1.96}, "structure": {"cell": {"a": 4.06, "b": 5.513, "c": 21.764}, "sites": [["Tl", "2a", 0, 0, 0], ["U", "4j", 0.5, 0, 0.3217], ["Se", "4i", 0, 0, 0.2278], ["Se", "8l", 0, 0.2459, 0.396]], "relaxed_in": "r²SCAN+rVV10", "starting_structure": "a calculated one from the Materials Project"}, "ground_state": {"method": "r²SCAN+rVV10", "program": "dft", "energy_above_hull_meV_per_atom": 0, "magnetic_order": "antiferromagnetic", "kind_of_order_is_decided_in_this_method": false}, "notes_on_the_results": {"notes": ["In the calculated order, spins are parallel out to 7.38 Å, and opposed in all of the U–U pairs at 7.76 Å and in none at 8.12 Å. The real crystal's pattern can be another.", "It isn't an altermagnet, since a translation takes one spin's atoms to the other's, which makes the two spins' bands the same at every k-point. None of the orders that were searched is one.", "The remaining notes are on the crystal's structure and ground state.", "The magnetic order is undecided, since the lowest states are too close to rank with confidence.", "Spin–orbit coupling takes the ground state's density of states at the Fermi level from 0.14 to 0.21 per eV per atom."]}}